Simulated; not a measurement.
{"formula": "Ba3Ca2Si2N6", "space_group": "C2/c", "property": "Seebeck coefficient against doping and temperature", "of": {"carriers": "electrons"}, "method": {"name": "Boltzmann equation at a constant relaxation time, on HSE06's bands with spin–orbit coupling, as our own script fitted them to its levels and r²SCAN's", "program": "The DFT code and BoltzTraP2 26.3.1", "known_error": "In our only tests with gaps over 1 eV in r²SCAN, on three oxides and TiCoSb, whose gaps reach 2.2 eV, it fell short of all 14 measured coefficients, typically by a third. Our checks add no k-points between the lines that a note describes, so a value can occasionally be off by several times what they show, above all where many bands cross near an edge, as in a supercell."}, "notes": ["Each mass is that of one parabolic band with as many electrons and the same conductivity or Seebeck coefficient.", "The values without an axis are for grains of all orientations side by side. In so low a symmetry the axes are the conductivity's principal ones, which are found anew at each doping and temperature.", "While one sign of carrier conducts, the coefficient depends on how the relaxation time changes with energy, and not on its length. The second set of values has scattering in proportion to the density of states, which in doped crystals missed measurements by more, nearly always falling short, and sometimes had the wrong sign.", "The highest power factor is sought among the dopings of 10¹⁷ to 10²¹ per cm³ that give the coefficient the carriers' own sign, and leave the Fermi level within 0.5 eV of the gap.", "Doping only moves the Fermi level in the static crystal's bands, which is crude at 10²¹ per cm³. Phonon drag and polarons are left out, and whether the crystal can be so doped or so heated isn't calculated.", "The remaining notes are on the crystal's structure and ground state.", "The gap in r²SCAN is typically 20 to 30% too narrow, by our tests."], "values": {"net_doping_per_cm3": [1e+18, 1e+19, 1e+20, 1e+21], "seebeck_coefficient_microvolt_per_K": {"300 K": [-416, -225, -78, -22], "600 K": [-512, -316, -142, -45], "900 K": [-572, -375, -191, -68]}, "seebeck_coefficient_with_scattering_by_density_of_states_microvolt_per_K": {"300 K": [-365, -176, -39, 8], "600 K": [-452, -256, -85, 15], "900 K": [-504, -308, -124, 10]}, "seebeck_coefficient_by_axis_microvolt_per_K": {"best conducting": {"300 K": [-419, -228, -81, -25], "600 K": [-517, -321, -147, -54], "900 K": [-579, -382, -198, -79]}, "second": {"300 K": [-417, -226, -78, -13], "600 K": [-512, -316, -140, -32], "900 K": [-570, -373, -187, -53]}, "third": {"300 K": [-410, -219, -70, -26], "600 K": [-502, -306, -132, -46], "900 K": [-562, -366, -183, -67]}}, "conductivity_over_relaxation_time_1e18_per_ohm_m_s": {"300 K": [0.05, 0.49, 4.3, 24], "600 K": [0.044, 0.44, 4.0, 23], "900 K": [0.039, 0.38, 3.5, 21]}, "conductivity_over_relaxation_time_by_axis_1e18_per_ohm_m_s": {"best conducting": {"300 K": [0.061, 0.61, 5.6, 36], "600 K": [0.056, 0.56, 5.2, 34], "900 K": [0.051, 0.5, 4.7, 32]}, "second": {"300 K": [0.053, 0.53, 4.7, 22], "600 K": [0.048, 0.48, 4.3, 22], "900 K": [0.042, 0.41, 3.8, 20]}, "third": {"300 K": [0.034, 0.33, 2.7, 14], "600 K": [0.028, 0.28, 2.4, 13], "900 K": [0.024, 0.23, 2.1, 12]}}, "fermi_level_above_the_conduction_band_bottom_eV": {"300 K": [-0.06, 0.01, 0.13, 0.45], "600 K": [-0.18, -0.06, 0.1, 0.43], "900 K": [-0.33, -0.14, 0.06, 0.4]}, "conductivity_mass_in_electron_masses": {"300 K": [0.57, 0.58, 0.65, 1.2], "600 K": [0.64, 0.64, 0.71, 1.2], "900 K": [0.73, 0.73, 0.79, 1.3]}, "seebeck_mass_in_electron_masses": {"300 K": [0.55, 0.55, 0.58, 0.72], "600 K": [0.58, 0.58, 0.61, 0.76], "900 K": [0.61, 0.62, 0.64, 0.78]}, "highest_power_factor_over_relaxation_time_1e10_W_per_m_K2_s": {"300 K": 3.0, "600 K": 8.0, "900 K": 14}, "doping_at_that_power_factor_per_cm3": {"300 K": 4e+19, "600 K": 1e+20, "900 K": 2e+20}, "seebeck_coefficient_at_that_power_factor_microvolt_per_K": {"300 K": -134, "600 K": -137, "900 K": -145}, "gap_of_these_bands_eV": 2.63}, "structure": {"cell": {"a": 10.06, "b": 6.833, "c": 13.288, "beta": 101.51}, "sites": [["Ba", "4e", 0, 0.0964, 0.25], ["Ba", "8f", 0.0599, 0.2373, 0.9923], ["Ca", "8f", 0.152, 0.4406, 0.7174], ["Si", "8f", 0.221, 0.3511, 0.4205], ["N", "8f", 0.0637, 0.4535, 0.3707], ["N", "8f", 0.1671, 0.1036, 0.6613], ["N", "8f", 0.2126, 0.0908, 0.4461]], "relaxed_in": "r²SCAN", "starting_structure": "a calculated one from the Materials Project"}, "ground_state": {"method": "r²SCAN", "program": "dft", "energy_above_hull_meV_per_atom": 0, "magnetic_order": "none"}, "notes_on_the_results": {"notes": ["The bands are r²SCAN's, corrected by a fit to HSE06's own levels at 34 k-points. Near the edges the fit misses a point that is left out of it by about 4 meV, on average.", "The bands have a gap of 2.63 eV, against a gap of 1.99 eV in r²SCAN with spin–orbit coupling.", "The sums count the calculated bands' states within 1.2 eV of the band edges, with BoltzTraP2's limit on the Fermi function's argument (fd._FD_XMAX) set to 60. For the second set, our script finds the mean squared velocity at each energy in bins of 0.005 meV, on up to eight randomly shifted k-meshes.", "BoltzTraP2 interpolated the bands from 1,038 k-points that symmetry leaves distinct, and misses further points near the edges by about 1 meV. The crystal's lattice planes lie up to 13.0 Å apart, so each k-point near a band edge was put on a line of 16 across the zone, at right angles to those planes. As a check, the sums were repeated with lines of half as many, and with a Fourier series that is smoother from one line to the next, each time with other random shifts. That changes the given tables of Seebeck coefficients and conductivities by 5% or less, with a coefficient's size taken as at least 86 μV/K and at most 500."]}, "run_times": {"this_property": ["r²SCAN+SOC single point with band energies, 17 runs (26 atoms, 24 k-points): from 21 s (bands at 4 k-points) to 4.5 min (bands at 81 k-points) on 16 vCPUs, summing to 33 min.", "Gaussian-process model of a hybrid's correction to the bands, 3 runs: 1 to 2 s each on 4 vCPUs, summing to 4 s.", "HSE06+SOC single point with band energies, 3 runs (26 atoms, 9 k-points, light settings): from 2.1 min to 2.6 min (both of those: bands at 9 k-points) on 32 vCPUs (AMD EPYC), summing to 7.2 min.", "BoltzTraP2, band interpolation and Boltzmann transport, 3 runs (26 atoms, 19 bands): from 25 s (526 irreducible k-points) to 43 s (1,038 irreducible k-points) on 4 vCPUs (AMD EPYC), summing to 96 s.", "Together these used 13 vCPU-hours."]}}